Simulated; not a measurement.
{"formula": "Tl2(SeO3)3", "space_group": "P2_1/c", "property": "electric field gradients and quadrupole couplings", "method": {"name": "r²SCAN+rVV10", "program": "dft", "known_error": "In our tests on 74 crystals, 83 quadrupole couplings of various elements lay typically 10% from the measured ones, and within 25% four times in five, though small ones can be far off."}, "notes": ["The gradients are for atoms at rest. Vzz is the tensor's principal value of largest size. A coupling is the size of eQVzz/h, for the isotope's tabulated quadrupole moment Q (Stone, IAEA, INDC(NDS)-0833, 2021). A site's number counts its element's sites in the structure's order.", "Spin–orbit coupling is left out, which can move the gradients at and beside Tl. In our tests it moved some heavy elements' by next to nothing, and Bi's in Bi₂Se₃ by over half.", "We haven't compared a gradient at Tl1 and Tl2 with measurement, so the known error doesn't cover it.", "The remaining notes are on the crystal's structure and ground state.", "The gap in r²SCAN+rVV10 is typically 20 to 30% too narrow, by our tests."], "caution": "Some of these results are doubtful; see the notes after them.", "structure": {"cell": {"a": 4.535, "b": 11.294, "c": 16.783, "beta": 98.77}, "sites": [["Tl", "4e", 0.1042, 0.1492, 0.376], ["Tl", "4e", 0.3847, 0.5617, 0.706], ["Se", "4e", 0.1255, 0.6762, 0.3122], ["Se", "4e", 0.2352, 0.1062, 0.9573], ["Se", "4e", 0.3098, 0.0588, 0.5871], ["O", "4e", 0.0658, 0.536, 0.9185], ["O", "4e", 0.0564, 0.5264, 0.5892], ["O", "4e", 0.0564, 0.0646, 0.2493], ["O", "4e", 0.0795, 0.2354, 0.9826], ["O", "4e", 0.1586, 0.7416, 0.7261], ["O", "4e", 0.3728, 0.1696, 0.8754], ["O", "4e", 0.3972, 0.1293, 0.6773], ["O", "4e", 0.4059, 0.5861, 0.1114], ["O", "4e", 0.4556, 0.6105, 0.3412]], "relaxed_in": "r²SCAN+rVV10", "starting_structure": "a measured one from the Crystallography Open Database"}, "values": {"sites": {"Tl1": {"Vzz_1e21_V_per_m2": 13.6, "asymmetry": 0.91}, "Tl2": {"Vzz_1e21_V_per_m2": 14.6, "asymmetry": 0.48}, "Se1": {"Vzz_1e21_V_per_m2": -35.3, "asymmetry": 0.21}, "Se2": {"Vzz_1e21_V_per_m2": -36.0, "asymmetry": 0.21}, "Se3": {"Vzz_1e21_V_per_m2": -35.9, "asymmetry": 0.09}, "O1": {"Vzz_1e21_V_per_m2": 13.5, "asymmetry": 0.67, "Vzz_axis": "at 15° to its shortest bond (to Se)", "isotope": "17O", "quadrupole_coupling_size_MHz": 8.37, "highest_NQR_line_MHz": 2.34}, "O2": {"Vzz_1e21_V_per_m2": 13.8, "asymmetry": 0.27, "Vzz_axis": "towards a neighbouring Se", "isotope": "17O", "quadrupole_coupling_size_MHz": 8.53, "highest_NQR_line_MHz": 2.52}, "O3": {"Vzz_1e21_V_per_m2": 13.4, "asymmetry": 0.73, "Vzz_axis": "towards a neighbouring Se", "isotope": "17O", "quadrupole_coupling_size_MHz": 8.28, "highest_NQR_line_MHz": 2.29}, "O4": {"Vzz_1e21_V_per_m2": 13.9, "asymmetry": 0.64, "Vzz_axis": "at 18° to its shortest bond (to Se)", "isotope": "17O", "quadrupole_coupling_size_MHz": 8.63, "highest_NQR_line_MHz": 2.42}, "O5": {"Vzz_1e21_V_per_m2": 13.8, "asymmetry": 0.78, "Vzz_axis": "towards a neighbouring Se", "isotope": "17O", "quadrupole_coupling_size_MHz": 8.53, "highest_NQR_line_MHz": 2.34}, "O6": {"Vzz_1e21_V_per_m2": -12.8, "asymmetry": 0.97, "Vzz_axis": "at 87° to its shortest bond (to Se)", "isotope": "17O", "quadrupole_coupling_size_MHz": 7.9, "highest_NQR_line_MHz": 2.1}, "O7": {"Vzz_1e21_V_per_m2": 14.5, "asymmetry": 0.52, "Vzz_axis": "at 15° to its shortest bond (to Se)", "isotope": "17O", "quadrupole_coupling_size_MHz": 8.96, "highest_NQR_line_MHz": 2.57}, "O8": {"Vzz_1e21_V_per_m2": 13.2, "asymmetry": 0.7, "Vzz_axis": "towards a neighbouring Se", "isotope": "17O", "quadrupole_coupling_size_MHz": 8.17, "highest_NQR_line_MHz": 2.27}, "O9": {"Vzz_1e21_V_per_m2": 13.6, "asymmetry": 0.37, "Vzz_axis": "towards a neighbouring Se", "isotope": "17O", "quadrupole_coupling_size_MHz": 8.45, "highest_NQR_line_MHz": 2.47}}}, "ground_state": {"method": "r²SCAN+rVV10", "program": "dft", "energy_above_hull_meV_per_atom": 0, "magnetic_order": "none"}, "notes_on_the_results": {"notes": ["By Löwdin's projections, O2's p orbital along the axis of Vzz holds 1.38 electrons, and the two across it 1.78 each on average; O4's p orbital along the axis of Vzz holds 1.37 electrons, and the two across it 1.76 each on average; O7's p orbital along the axis of Vzz holds 1.37 electrons, and the two across it 1.78 each on average. These counts move charge from anions to cations, so they compare only between sites with like neighbours, and to about 0.03 electron. In our tests such counts followed large changes of a gradient, but not always those of about 10%.", "Where the asymmetry is near 1, Vzz's sign and axis say little."]}, "run_times": {"this_property": ["r²SCAN+rVV10 single point with electric field gradients (56 atoms, 48 k-points): 30 s on 16 vCPUs (AMD EPYC).", "r²SCAN+rVV10 single point (56 atoms, 48 k-points): 2.2 min on 16 vCPUs (Intel Xeon).", "Together these used 44 vCPU-minutes."]}}